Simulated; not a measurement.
{"material": "amorphous La₀.₇Er₀.₃O₁.₅ on InGaAs₂", "family": "amorphous insulators on silicon, germanium and other cubic channels", "design": {"channel": "InGaAs2", "host": "La", "guest": "Er", "share": 0.3, "nitrogen": 0}, "what": "one cell of amorphous La₀.₇Er₀.₃O₁.₅", "formula": "Er11La25O54", "method": "Quenched from the melt with the learned potential PET-MAD, which also gave the vibrations, and relaxed with its cell in r²SCAN (our DFT code). The gap with vibrations is from one snapshot, so its difference from the gap at rest is noisy. A gap is at Γ. It passes over one filled level for every 20 anions, and up to as many empty ones that are spread over fewer than ten atoms. The optical permittivity is from r²SCAN in VASP.", "check_against_measurements": {"summary": "This method failed its check, against internal photoemission from one group on 12 channels and photoemission from seven groups on silicon. Between channels, a change in the insulator's conduction edge over the channel's valence edge was 0.68 eV off (root mean square), where 0.5 was allowed and predicting no change gives 0.70. A change of insulator was 0.69 eV off for electrons, against 0.64, and 0.87 for holes, against 0.92. Without silica, both were about twice as far off as predicting no change. Against internal photoemission, the conduction edges of insulators other than silica lay 0.5 eV too low on silicon, on average, and 0.5 eV too high on germanium. Barriers for holes were 0.7 eV too high on average, and Al₂O₃'s and HfO₂'s on silicon 0.9 to 2.3 eV too high. Nine of the alloy channels weren't compared, SiGe among them. The channel's gap, which the barrier for electrons subtracts, is unchecked, as are the density, the permittivity and the bonds.", "properties": {}}, "known_limit": "Where our DFT code holds a lanthanide's 4f shell in the core, it uses pslibrary's PAW files with an added f projector. That projector was set by agreement with VASP, so a repeat in VASP isn't wholly independent.", "caveats": ["The learned potential treated Er as Y. DFT has Er with its 4f shell in the core, so the edges leave out any 4f levels.", "By our own rule, a cell is partly crystallised if its cations' strongest Bragg peak is over half a perfect crystal's. Glassy ones have 0.15 to 0.4 of it, and some lie between.", "The hybrid's gaps of these glasses can miss those of real films by about 2 eV either way. Silica's is 9.9 eV against a measured 8.9 (Afanas'ev and Stesmans, 2000)."], "quench_ps": 13.8, "partly_crystallised": true, "density_g_cm3": 7.0, "optical_permittivity_zz": 4.169, "gap_ev": {"r2scan": 3.778, "hse06": 4.761, "dielectric_dependent_pbe0": 5.41, "dielectric_dependent_pbe0_with_vibrations": 4.91}, "cations": {"Er": {"anions_around": 5.909, "median_bond_angstrom": 2.248}, "La": {"anions_around": 6.56, "median_bond_angstrom": 2.471}}, "largest_force_left_ev_angstrom": 0.046, "structure_from_learned_potential": {"lattice_angstrom": [[11.433, 0.0, 0.0], [0.0, 11.433, 0.0], [0.0, 0.0, 11.433]], "sites_fractional": [["Er", 0.4392, 0.9196, 0.8183], ["La", 0.7844, 0.4854, 0.1997], ["La", 0.7106, 0.4267, 0.8034], ["Er", 0.2804, 0.8296, 0.1214], ["O", 0.464, 0.8647, 0.997], ["Er", 0.9312, 0.8981, 0.5316], ["La", 0.4126, 0.9077, 0.4157], ["La", 0.5614, 0.3132, 0.0475], ["O", 0.5136, 0.2166, 0.5285], ["Er", 0.8744, 0.8985, 0.099], ["O", 0.1508, 0.5362, 0.3623], ["O", 0.653, 0.8721, 0.823], ["La", 0.4297, 0.5739, 0.75], ["La", 0.9252, 0.5716, 0.5718], ["O", 0.8435, 0.2477, 0.8099], ["O", 0.7865, 0.4198, 0.611], ["O", 0.7591, 0.3998, 0.0108], ["La", 0.0129, 0.7105, 0.2881], ["O", 0.0441, 0.7318, 0.5004], ["O", 0.2004, 0.2257, 0.2367], ["La", 0.6191, 0.7093, 0.9934], ["O", 0.2925, 0.0796, 0.4121], ["Er", 0.628, 0.7778, 0.6586], ["O", 0.7547, 0.2096, 0.4702], ["O", 0.4405, 0.7678, 0.7092], ["La", 0.6951, 0.7669, 0.3335], ["La", 0.1384, 0.3231, 0.8028], ["O", 0.5011, 0.5253, 0.9492], ["La", 0.0895, 0.011, 0.899], ["La", 0.4177, 0.2171, 0.3219], ["O", 0.093, 0.2024, 0.9672], ["Er", 0.2721, 0.2022, 0.057], ["O", 0.254, 0.9487, 0.7951], ["La", 0.1988, 0.0553, 0.6021], ["O", 0.8295, 0.6075, 0.3702], ["O", 0.4132, 0.4075, 0.4054], ["La", 0.9103, 0.2223, 0.6128], ["La", 0.1781, 0.7534, 0.7139], ["O", 0.596, 0.2574, 0.8536], ["La", 0.2324, 0.4058, 0.5125], ["O", 0.6231, 0.6218, 0.1929], ["O", 0.6066, 0.8763, 0.4933], ["O", 0.33, 0.3082, 0.8915], ["O", 0.9112, 0.3171, 0.2125], ["O", 0.1909, 0.8337, 0.2979], ["O", 0.028, 0.0624, 0.4807], ["O", 0.7934, 0.0269, 0.6391], ["O", 0.0471, 0.3872, 0.6079], ["O", 0.8296, 0.7218, 0.9858], ["O", 0.6929, 0.8609, 0.1477], ["La", 0.7688, 0.1632, 0.2743], ["Er", 0.5496, 0.9916, 0.1335], ["O", 0.8816, 0.9849, 0.9262], ["La", 0.0329, 0.623, 0.9748], ["O", 0.2471, 0.6246, 0.8645], ["O", 0.2957, 0.6345, 0.1336], ["O", 0.2162, 0.0138, 0.0787], ["O", 0.4472, 0.1526, 0.1161], ["O", 0.934, 0.0689, 0.1691], ["O", 0.8806, 0.8632, 0.3283], ["O", 0.5837, 0.0654, 0.3266], ["La", 0.8621, 0.8061, 0.8028], ["O", 0.0727, 0.1462, 0.7352], ["O", 0.4273, 0.884, 0.2271], ["O", 0.8122, 0.7543, 0.6028], ["O", 0.0535, 0.8047, 0.0781], ["O", 0.5253, 0.0603, 0.7144], ["O", 0.6383, 0.338, 0.263], ["O", 0.4234, 0.6944, 0.4002], ["O", 0.262, 0.5811, 0.6035], ["Er", 0.6332, 0.0683, 0.5317], ["La", 0.8931, 0.228, 0.0189], ["O", 0.2591, 0.8578, 0.5522], ["O", 0.1265, 0.4389, 0.0062], ["O", 0.5306, 0.4156, 0.6729], ["La", 0.6223, 0.3791, 0.4882], ["La", 0.7105, 0.0821, 0.8337], ["Er", 0.452, 0.246, 0.7217], ["La", 0.1158, 0.0433, 0.2811], ["Er", 0.2375, 0.6977, 0.4448], ["O", 0.6973, 0.1338, 0.0653], ["O", 0.6453, 0.6261, 0.7754], ["O", 0.2731, 0.2581, 0.649], ["O", 0.371, 0.3793, 0.1432], ["Er", 0.3143, 0.4985, 0.999], ["O", 0.9734, 0.5608, 0.1587], ["O", 0.9881, 0.6407, 0.7697], ["La", 0.1001, 0.405, 0.2083], ["La", 0.4387, 0.5514, 0.2594], ["O", 0.0249, 0.893, 0.7086]]}, "structure_after_r2scan": {"lattice_angstrom": [[10.861, -0.087, -0.123], [-0.087, 11.214, 0.091], [-0.123, 0.091, 12.033]], "sites_fractional": [["Er", 0.4445, 0.9049, 0.7883], ["La", 0.7908, 0.4687, 0.2374], ["La", 0.77, 0.4516, 0.8118], ["Er", 0.2439, 0.8149, 0.0915], ["O", 0.5598, 0.8907, 0.9379], ["Er", 0.9502, 0.8804, 0.5445], ["La", 0.4183, 0.9129, 0.3514], ["La", 0.5678, 0.3409, 0.0421], ["O", 0.5033, 0.1973, 0.5664], ["Er", 0.8733, 0.902, 0.0802], ["O", 0.2208, 0.5789, 0.4031], ["O", 0.6148, 0.888, 0.697], ["La", 0.449, 0.5553, 0.779], ["La", 0.9254, 0.5583, 0.5671], ["O", 0.8733, 0.2754, 0.8321], ["O", 0.7807, 0.4071, 0.6097], ["O", 0.7869, 0.4317, 0.032], ["La", 0.0697, 0.7071, 0.3093], ["O", 0.0894, 0.7483, 0.5376], ["O", 0.1898, 0.2059, 0.1902], ["La", 0.6001, 0.7155, 0.054], ["O", 0.2906, 0.093, 0.3875], ["Er", 0.5918, 0.7453, 0.589], ["O", 0.7348, 0.1741, 0.4638], ["O", 0.4148, 0.7344, 0.6925], ["La", 0.7333, 0.7708, 0.3463], ["La", 0.1132, 0.3244, 0.7886], ["O", 0.4846, 0.5518, 0.9783], ["La", 0.0764, 0.0026, 0.8541], ["La", 0.4092, 0.2263, 0.2768], ["O", 0.0884, 0.1895, 0.9356], ["Er", 0.2596, 0.1864, 0.0267], ["O", 0.243, 0.9218, 0.7537], ["La", 0.2359, 0.0633, 0.5843], ["O", 0.8549, 0.5906, 0.3892], ["O", 0.4108, 0.3948, 0.3925], ["La", 0.9116, 0.2097, 0.5875], ["La", 0.1423, 0.7191, 0.7576], ["O", 0.6012, 0.3211, 0.85], ["La", 0.2654, 0.4133, 0.5365], ["O", 0.6278, 0.6188, 0.2295], ["O", 0.6208, 0.8988, 0.458], ["O", 0.3185, 0.3451, 0.8914], ["O", 0.928, 0.3051, 0.2407], ["O", 0.2125, 0.865, 0.2712], ["O", 0.0349, 0.0549, 0.4874], ["O", 0.7902, 0.064, 0.6722], ["O", 0.0488, 0.3841, 0.581], ["O", 0.8049, 0.7295, 0.9857], ["O", 0.7048, 0.8853, 0.1696], ["La", 0.749, 0.1331, 0.2742], ["Er", 0.5449, 0.0011, 0.0907], ["O", 0.8639, 0.9755, 0.9155], ["La", 0.9866, 0.6099, 0.0105], ["O", 0.2095, 0.6764, 0.9387], ["O", 0.2451, 0.6178, 0.1624], ["O", 0.2406, 0.992, 0.0083], ["O", 0.4485, 0.1681, 0.0748], ["O", 0.9288, 0.0651, 0.1639], ["O", 0.9279, 0.8607, 0.3566], ["O", 0.5416, 0.0607, 0.2662], ["La", 0.7884, 0.8017, 0.7951], ["O", 0.0684, 0.1352, 0.7102], ["O", 0.4397, 0.8334, 0.1504], ["O", 0.7971, 0.7491, 0.567], ["O", 0.0369, 0.7955, 0.1018], ["O", 0.5089, 0.084, 0.7641], ["O", 0.6345, 0.3139, 0.2602], ["O", 0.4666, 0.6903, 0.4445], ["O", 0.2441, 0.5644, 0.6658], ["Er", 0.6235, 0.0449, 0.5762], ["La", 0.9206, 0.2443, 0.0425], ["O", 0.3512, 0.8992, 0.5324], ["O", 0.1025, 0.4194, 0.0344], ["O", 0.4735, 0.4269, 0.6367], ["La", 0.607, 0.352, 0.4944], ["La", 0.7146, 0.116, 0.8483], ["Er", 0.4472, 0.2607, 0.739], ["La", 0.0955, 0.0414, 0.2952], ["Er", 0.2946, 0.7135, 0.5372], ["O", 0.7017, 0.1497, 0.0508], ["O", 0.6494, 0.6298, 0.7455], ["O", 0.2679, 0.2571, 0.6662], ["O", 0.3651, 0.3985, 0.1509], ["Er", 0.2897, 0.5063, 0.0154], ["O", 0.9825, 0.5571, 0.1958], ["O", 0.9571, 0.5839, 0.7954], ["La", 0.1241, 0.4038, 0.2263], ["La", 0.4116, 0.5711, 0.2847], ["O", 0.9799, 0.8515, 0.7278]]}, "run_times": ["r²SCAN and HSE06 on the channel's crystal in our DFT code (8 atoms): 279 s on 16 vCPUs (AMD EPYC).", "melt, quench and vibrations of the glass with PET-MAD, 6 runs (90 atoms): 1,551 to 2,397 s each on 4 vCPUs (AMD EPYC).", "r²SCAN relaxation of the glass in our DFT code, 6 runs (90 atoms): 178 to 2,079 s each on 16 vCPUs (AMD EPYC, Intel Xeon).", "levels of the glass in our DFT code, once with HSE06 and twice with dielectric-dependent PBE0, 6 runs (90 atoms): 244 to 489 s each on 16 vCPUs (AMD EPYC, Intel Xeon).", "melt and quench of the insulator on the channel with PET-MAD, 10 runs (225 atoms): 413 to 1,652 s each on 16 vCPUs (AMD EPYC, Intel Xeon).", "r²SCAN relaxation of the stack in our DFT code, 10 runs (225 atoms): 401 to 1,061 s each on 16 vCPUs (Intel Xeon)."]}